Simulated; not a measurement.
{"formula": "NH4PbI3", "space_group": "Pnma", "property": "electric field gradients and quadrupole couplings", "method": {"name": "r²SCAN+rVV10", "program": "dft", "known_error": "In our tests on 74 crystals, 83 quadrupole couplings of various elements lay typically 10% from the measured ones, and within 25% four times in five, though small ones can be far off."}, "notes": ["The gradients are for atoms at rest. Vzz is the tensor's principal value of largest size. A coupling is the size of eQVzz/h, for the isotope's tabulated quadrupole moment Q (Stone, IAEA, INDC(NDS)-0833, 2021). A site's number counts its element's sites in the structure's order.", "Spin–orbit coupling is left out, which can move the gradients at and beside Pb and I. In our tests it moved some heavy elements' by next to nothing, and Bi's in Bi₂Se₃ by over half.", "We haven't compared a gradient at Pb with measurement, so the known error doesn't cover it.", "Our tests had no ²H, and no ¹⁴N in a molecule. Where water or a CH₃, NH₃ or NH₄ group turns, a measured coupling is an average, and can be far smaller.", "The remaining notes are on the crystal's structure and ground state.", "Without spin–orbit coupling, the gap in r²SCAN+rVV10 of a halide of Tl or Pb is typically about 10% too narrow.", "With spin–orbit coupling a gap in r²SCAN+rVV10 is usually too narrow, so it needn't be nearer the real one than the gap without."], "caution": "Some of these results are doubtful; see the notes after them.", "values": {"sites": {"N": {"Vzz_1e21_V_per_m2": -0.143, "asymmetry": 0.81, "isotope": "14N", "quadrupole_coupling_size_MHz": 0.071, "highest_NQR_line_MHz": 0.067}, "H1": {"Vzz_1e21_V_per_m2": 3.05, "asymmetry": 0.0, "isotope": "2H", "quadrupole_coupling_size_MHz": 0.211, "highest_NQR_line_MHz": 0.158}, "H2": {"Vzz_1e21_V_per_m2": 3.1, "asymmetry": 0.01, "isotope": "2H", "quadrupole_coupling_size_MHz": 0.214, "highest_NQR_line_MHz": 0.161}, "H3": {"Vzz_1e21_V_per_m2": 2.98, "asymmetry": 0.0, "isotope": "2H", "quadrupole_coupling_size_MHz": 0.206, "highest_NQR_line_MHz": 0.155}, "Pb": {"Vzz_1e21_V_per_m2": -6.44, "asymmetry": 0.69}, "I1": {"Vzz_1e21_V_per_m2": 16.4, "asymmetry": 0.73, "Vzz_axis": "at 69° to the line to its nearest atom, an H", "isotope": "127I", "quadrupole_coupling_size_MHz": 273, "highest_NQR_line_MHz": 75.4}, "I2": {"Vzz_1e21_V_per_m2": -16.4, "asymmetry": 0.3, "Vzz_axis": "towards a neighbouring H", "isotope": "127I", "quadrupole_coupling_size_MHz": 273, "highest_NQR_line_MHz": 80.6}, "I3": {"Vzz_1e21_V_per_m2": 3.18, "asymmetry": 0.78, "Vzz_axis": "along b", "isotope": "127I", "quadrupole_coupling_size_MHz": 52.8, "highest_NQR_line_MHz": 14.5}}}, "structure": {"cell": {"a": 10.471, "b": 4.721, "c": 16.996}, "sites": [["N", "4c", 0.0602, 0.25, 0.1762], ["H", "4c", 0.0332, 0.25, 0.1181], ["H", "4c", -0.0197, 0.25, 0.2111], ["H", "8d", 0.1146, 0.0742, 0.1891], ["Pb", "4c", 0.3344, 0.25, 0.9395], ["I", "4c", 0.2154, 0.25, 0.7715], ["I", "4c", 0.3453, 0.25, 0.507], ["I", "4c", 0.472, 0.25, 0.1139]], "relaxed_in": "r²SCAN+rVV10", "starting_structure": "a measured one from the Crystallography Open Database"}, "ground_state": {"method": "r²SCAN+rVV10", "program": "dft", "energy_above_hull_meV_per_atom": 2, "magnetic_order": "none"}, "notes_on_the_results": {"notes": ["By Löwdin's projections, I1's p orbital along the axis of Vzz holds 1.71 electrons, and the two across it 1.90 each on average; I2's p orbital along the axis of Vzz holds 1.92 electrons, and the two across it 1.76 each on average; I3's p orbital along the axis of Vzz holds 1.75 electrons, and the two across it 1.79 each on average. These counts move charge from anions to cations, so they compare only between sites with like neighbours, and to about 0.03 electron. In our tests an imbalance of under 0.2 electron followed the gradient poorly.", "Where the asymmetry is near 1, Vzz's sign and axis say little.", "The remaining notes are on the crystal's structure and ground state.", "Learned potentials relaxed some other structures of this formula and put them higher, and DFT didn't calculate them, so one may still be lower.", "The ground state's band edges weren't searched for again with spin–orbit coupling, so its gap with that may be too wide."]}, "run_times": {"this_property": ["r²SCAN+rVV10 single point with electric field gradients (36 atoms, 48 k-points): 19 s on 16 vCPUs (AMD EPYC).", "r²SCAN+rVV10 single point (36 atoms, 48 k-points): 29 s on 16 vCPUs (AMD EPYC).", "Together these used 13 vCPU-minutes."]}}